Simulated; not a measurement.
{"formula": "LaRh2IrAl4", "space_group": "R-3m", "property": "Bader charges", "method": {"name": "r²SCAN, with Bader's analysis of the density", "program": "our DFT code", "known_error": "In our tests on over 100 crystals, our DFT code's and VASP's mean charges of an element differed by 0.01 e in the median, and by about 0.3 e at most, in perchlorates, where our DFT code's match a calculation with all the electrons."}, "notes": ["Sites are numbered by element in the order of the structure's list, and are given only where an element's atoms differ by 0.05 e or more.", "A Bader charge is not an oxidation state: in a salt it's usually smaller, and in an alloy it also counts how the atoms share the space.", "Our own script averages the atoms' charges, and gives any maximum of the density on a bond between two like atoms of a non-metal or metalloid to those atoms.", "Electrons between the atoms, as in an electride, count as an atom's unless the density has a maximum there.", "The values leave out spin–orbit coupling."], "values": {"mean_charges_e": {"La": 1.35, "Rh": -2.4, "Ir": -2.92, "Al": 1.59}, "charges_of_unlike_sites_e": {"Al1": 2.09, "Al2": 1.1}, "mean_basin_volumes_Å3": {"La": 25.0, "Rh": 27.0, "Ir": 25.0, "Al": 9.0}}, "structure": {"cell": {"a": 4.197, "c": 27.541}, "sites": [["La", "3a", 0, 0, 0], ["Rh", "6c", 0, 0, 0.2302], ["Ir", "3b", 0, 0, 0.5], ["Al", "6c", 0, 0, 0.1341], ["Al", "6c", 0, 0, 0.4095]], "relaxed_in": "r²SCAN", "starting_structure": "a calculated one from the Alexandria database"}, "ground_state": {"method": "r²SCAN", "program": "our DFT code", "energy_above_hull_meV_per_atom": 98, "magnetic_order": "none"}, "run_times": {"this_property": ["Our DFT code, r²SCAN single point with Bader charges (8 atoms, 722 k-points): 31 s on 4 vCPUs (Intel Xeon)."]}}